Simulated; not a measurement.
{"formula": "Ba3SnO", "space_group": "Imma", "property": "surface energy and work function", "of": {"face": "(0 1 1)", "termination": "half a plane of O, with Ba at 1.44 Å beneath it as cut"}, "method": {"name": "r²SCAN+rVV10 on a slab", "program": "dft", "known_error": "In our r²SCAN tests, work functions were 0.2 eV too low on average and up to 0.7 (37 faces of 16 crystals), and five elements' mean surface energies within 21% of measurement; compounds' are untested."}, "notes": ["The surface stress is rough: in our test on one face of a metal, it went from 0.8 to 1.9 N/m with the mesh and the thickness.", "The cut leaves half of one plane on each side, and a face that ends in a whole plane can have very different values.", "The cut breaks 11.7 Ba–Sn (3.69 to 3.93 Å) and 5.9 Ba–O (2.72 Å) bonds per nm², for the two new faces together.", "The slab is bare and stoichiometric. A learned potential (PET-OMat) chose its cut and starting positions, from which r²SCAN+rVV10 relaxed it, with its middle held. A reconstruction may have been missed, and no other thickness was tried.", "The values leave out spin–orbit coupling."], "caution": "The crystal's structure or ground state is in some doubt; see the notes after the results.", "structure": {"cell": {"a": 7.686, "b": 10.868, "c": 7.695}, "sites": [["Ba", "4e", 0, 0.25, 0.0211], ["Ba", "8g", 0.25, 0.5106, 0.25], ["Sn", "4e", 0, 0.25, 0.5002], ["O", "4a", 0, 0, 0]], "relaxed_in": "r²SCAN+rVV10", "starting_structure": "a guess, made by putting other elements into another crystal's structure, and relaxing or resizing it with learned potentials", "slab": {"atoms": 40, "thickness_A": 12.6, "surface_cell": {"a": 7.69, "b": 13.31, "gamma": 90.0}}}, "values": {"surface_energy_J_per_m2": 0.82, "work_function_eV": 2.55, "tensile_surface_stress_averaged_over_directions_N_per_m": 0.0, "outer_atoms_move_out_from_slab_middle_A": {"O": -0.58}}, "ground_state": {"method": "r²SCAN+rVV10", "program": "dft", "energy_above_hull_meV_per_atom": 0, "magnetic_order": "none"}, "notes_on_the_results": {"notes": ["Another cut of this face gives 0.84 J/m², as the mean of its two sides.", "Another cut of this face gives 0.82 J/m², as the mean of its two sides.", "The remaining notes are on the crystal's structure and ground state.", "The crystal's relaxation began in space group Pnma with 20 atoms in the primitive cell, and ended within 0.03 Å of the higher symmetry of space group Imma.", "The ground state's bands, in r²SCAN+rVV10, touch or overlap only slightly, and that functional can close a real gap."]}, "run_times": {"this_property": ["The learned potential PET-OMat, first guess at the structure, which DFT may not use (10 atoms): 8 s on 4 vCPUs (AMD EPYC).", "The learned potential PET-OMat, screening and relaxations of candidate slabs, 3 runs (at most 112 atoms): from 42 s (1 face) to 5.3 min (12 faces) on 16 vCPUs, summing to 7.3 min.", "r²SCAN+rVV10 relaxation in a fixed cell, 6 runs (cell with vacuum): from 38 s (20 atoms, 25 k-points, 5 steps) to 4.3 min (60 atoms, 15 k-points, 7 steps) on 16 vCPUs (AMD EPYC), summing to 11 min.", "r²SCAN+rVV10 single point, 11 runs: from 26 s (10 atoms, 704 k-points) to 2.9 min (60 atoms, 32 k-points, cell with vacuum) on 16 vCPUs, summing to 15 min.", "r²SCAN+rVV10 single point with band energies (30 atoms, 40 k-points, bands at 17 k-points, cell with vacuum): 80 s on 16 vCPUs (AMD EPYC).", "Together these used 9.3 vCPU-hours.", "These runs were for 6 cuts of its faces together."]}}